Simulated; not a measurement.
{"formula": "GaAl7O12", "space_group": "R-3", "property": "core-level binding energy in X-ray photoemission", "of": {"line": "O 1s"}, "method": {"name": "HSE06 without the valence electrons' spin–orbit coupling, with a core electron taken out of one atom in a supercell of 80 atoms, and the valence electrons relaxed (ΔSCF)", "program": "dft", "known_error": "In our tests without moments, this calculation in HSE06 missed 25 measured lines of B to Ti by 0.45 eV on average, mostly on the low side."}, "notes": ["The hole leaves the supercell charged. The DFT code adds 0.74 eV for its periodic images, with the electrons' permittivity of 3.1 to 3.2 that it gives in r²SCAN.", "Counted from the valence band's top, an energy tells as much of that top as of the atom's charge, and a spectrum that is counted from the Fermi level would lie higher.", "The sites of O are numbered as the structure lists them, and a value without a site is the mean over its atoms.", "The energies are the calculation's own, with no measured line to set their scale. In the supercell, the DFT code's search for a lower state of the electrons was off. Satellites, vibrations and surfaces are left out.", "The remaining notes are on the crystal's structure and ground state.", "The gap in r²SCAN is typically 20 to 30% too narrow, by our tests."], "values": {"binding_energy_from_the_valence_band_top_eV": 527.11, "binding_energy_from_the_valence_band_top_by_site_eV": {"O1": 527.1, "O2": 527.03, "O3": 527.12, "O4": 527.18}, "counted_from": "the valence band's top"}, "structure": {"cell": {"a": 9.575, "c": 13.056}, "sites": [["Ga", "6c", 0, 0, 0.1435], ["Al", "6c", 0, 0, 0.3511], ["Al", "18f", 0.0017, 0.5011, 0.1475], ["Al", "18f", 0.0024, 0.5004, 0.3514], ["O", "18f", 0.0005, 0.347, 0.7513], ["O", "18f", 0.0025, 0.1565, 0.2523], ["O", "18f", 0.0138, 0.179, 0.5833], ["O", "18f", 0.0139, 0.8276, 0.0815]], "relaxed_in": "r²SCAN", "starting_structure": "an ordered model of a disordered alloy, made by putting other elements into a structure from the Materials Project or the Crystallography Open Database and relaxing it with the learned potential PET-OMat"}, "ground_state": {"method": "r²SCAN", "program": "dft", "energy_above_hull_meV_per_atom": 8, "magnetic_order": "none"}, "notes_on_the_results": {"notes": ["The same calculation in plain r²SCAN gives a mean of 528.60 eV. Part of that difference is the core's own, and alike in all of the element's crystals."]}, "run_times": {"this_property": ["HSE06 single point (40 atoms, 18 k-points): 20 s on 16 vCPUs (AMD EPYC).", "r²SCAN DFPT permittivity and Born charges with their ground state (40 atoms, 32 k-points, further k-points of its own for the field's response): 16 s on 16 vCPUs (AMD EPYC).", "pydefect, image-charge correction: 2 s on 4 vCPUs (AMD EPYC).", "HSE06 ΔSCF core-level binding energy from a ground state and a spin-polarised core-hole run, 4 runs (80 atoms, 9 k-points): 26 to 29 min each on 16 vCPUs (AMD EPYC), summing to 1.9 h.", "r²SCAN single point (40 atoms, 18 k-points): 11 s on 4 vCPUs (AMD EPYC).", "r²SCAN ΔSCF core-level binding energy from a ground state and a spin-polarised core-hole run, 4 runs (80 atoms, 9 k-points): 57 to 79 s each on 16 vCPUs (AMD EPYC), summing to 4.5 min.", "Together these used 31 vCPU-hours."]}}